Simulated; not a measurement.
{"formula": "CePdBi", "space_group": "F-43m", "property": "band gap and magnetic moments under pressure", "method": {"name": "r²SCAN+rVV10, from cells of slightly less and more volume with the shape and atoms relaxed, at 0 K", "program": "dft", "known_error": "In our tests of r²SCAN on nine mostly stiff crystals without moments, the gap's dE/d ln V was on average 1.0 eV from the measured one and its dE/dP 7 meV per GPa, though a soft crystal's error per GPa can be many times that, and those tests say nothing of a magnet's slopes."}, "notes": ["The slopes leave out spin–orbit coupling, which can change them.", "The remaining notes are on the crystal's structure and ground state.", "r²SCAN leaves the 4f electron of trivalent Ce at the Fermi level, which can make an insulator a metal. A partly filled 4f shell has several states in r²SCAN, and a calculation can end in one that is up to 0.1 eV per atom above the lowest.", "In our tests on intermetallic compounds and pnictides of trivalent Ce, HSE06 narrowed the gap in over a third, and widened it in most others. So the gap in r²SCAN+rVV10 can be too wide as well as too narrow.", "With spin–orbit coupling a gap in r²SCAN+rVV10 is usually too narrow, so it needn't be nearer the real one than the gap without.", "r²SCAN+rVV10 can choose the wrong magnetic order, or give one to a crystal that really has none."], "caution": "The crystal's structure or ground state is in some doubt; see the notes after the results.", "structure": {"cell": {"a": 6.827}, "sites": [["Ce", "4a", 0, 0, 0], ["Pd", "4c", 0.25, 0.25, 0.25], ["Bi", "4b", 0.5, 0.5, 0.5]], "relaxed_in": "r²SCAN+rVV10", "starting_structure": "a calculated one from the Materials Project"}, "values": {"gap_slope_with_pressure_meV_per_GPa": -34.0, "gap_slope_with_log_volume_eV": 2.75, "least_direct_gap_slope_with_log_volume_eV": 2.64, "log_moment_slope_with_log_volume": 0.32, "hydrostatic_bulk_modulus_GPa": 80.8}, "ground_state": {"method": "r²SCAN+rVV10", "program": "dft", "energy_above_hull_meV_per_atom": 0, "band_gap_eV": 0.44, "band_gap_with_spin_orbit_eV": 0.32, "magnetic_order": "antiferromagnetic", "kind_of_order_is_decided_in_this_method": false}, "notes_on_the_results": {"notes": ["With 2% less and more volume (steps of 0.02 in ln V), and the shape and atoms relaxed, in the same magnetic order, the pressure changes by +1.69 and −1.54 GPa, which is a bulk modulus of 80.8 GPa.", "The r²SCAN+rVV10 gap changes by −55 meV when squeezed and by +55 meV when stretched, so dE/d ln V is 2.75 eV and dE/dP is −34.0 meV per GPa.", "The least direct gap changes by −52 meV when squeezed and by +53 meV when stretched, so its dE/d ln V is 2.64 eV and its dE/dP is −32.6 meV per GPa.", "The integral of the spin density's size, which is 0.37 μB per atom, changes by −0.67% when squeezed and by +0.63% when stretched, so d ln m/d ln V is 0.32.", "The remaining notes are on the crystal's structure and ground state.", "The magnetic order is undecided, since the lowest states are too close to rank with confidence.", "The gap depends on the order: in r²SCAN+rVV10 and on the same k-points, another state, with a net moment of 1.0 μB per formula unit, has a gap that is 0.14 eV narrower."]}, "run_times": {"this_property": ["r²SCAN+rVV10 relaxation in a fixed cell, 5 runs (6 atoms, 256 k-points, spin-polarised): from 31 s (1 step) to 61 s (4 steps) on 16 vCPUs (AMD EPYC), summing to 3.9 min.", "r²SCAN+rVV10 single point with band energies, 3 runs (6 atoms, 256 k-points, bands at 28 k-points, spin-polarised): 60 to 65 s each on 4 vCPUs (AMD EPYC), summing to 3.1 min.", "Together these used 75 vCPU-minutes."]}}